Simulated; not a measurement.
{"formula": "Sc2Co", "space_group": "I4/mcm", "property": "relaxed structure and ground state", "method": {"name": "revPBE", "program": "dft", "in_general": "The crystal is relaxed with density functional theory in a plane-wave PAW code, using revPBE, a GGA functional, with spin. DFT starts from a learned potential's guess (PET-MAD or PET-OMat) where that lies near the starting structure, and from the starting structure too where the guess goes far. A few collinear magnetic orders are tried wherever a moment survives, and the relaxation keeps the starting symmetry unless such an order lowers it. All this is at 0 K, for perfectly ordered crystals, without zero-point energy, spin–orbit coupling, a Hubbard U or long-range dispersion forces."}, "structure": {"cell": {"a": 6.352, "c": 5.676}, "sites": [["Sc", "8h", 0.1781, 0.6781, 0], ["Co", "4a", 0, 0, 0.25]], "relaxed_in": "revPBE", "starting_structure": "a measured one from the Crystallography Open Database", "before_relaxation": {"space_group": "I4/mcm", "cell": {"a": 6.377, "c": 5.618}, "sites": [["Sc", "8h", 0.1744, 0.6744, 0], ["Co", "4a", 0, 0, 0.25]]}}, "values": {"volume_Å3_per_atom": 19.08, "density_g_per_cm3": 4.32, "formation_energy_eV_per_atom": -0.239, "band_gap_eV": 0.0, "magnetic_order": "none"}, "measured": ["Measured at an unlisted temperature: a = 6.377 Å and c = 5.618 Å (Havinga et al., Journal of the Less-Common Metals 27, 169, 1972; COD 1524513). The relaxed volume is 0.2% larger. In the measured cell, the relaxed fractional coordinates put every atom within 0.04 Å of its measured place."], "notes_on_the_results": {"notes": ["Relaxed Sc₂Co: space group I4/mcm, 6 atoms in the primitive cell, 19.08 Å³ per atom, 4.32 g/cm³", "Neighbours: Sc has 4 Co at 2.73 Å and 11 Sc at 3.12 to 3.63 Å. Co has 8 Sc at 2.73 Å and 2 Co at 2.84 Å.", "Formation energy: −0.239 eV per atom, from hcp Sc (space group P6_3/mmc, ferromagnetic in revPBE, unlike the real metal) and ferromagnetic hcp Co (space group P6_3/mmc).", "Magnetism: no moments. No lower state came from starting with parallel or opposed spins.", "Band gap (revPBE): none, so it is a metal. The density of states at the Fermi level, averaged over about 0.1 eV, is 1.22 per eV per atom."]}, "run_times": {"this_calculation": ["revPBE single point, 15 runs: from 6 s (6 atoms, 256 k-points, light settings) to 28 s (12 atoms, 128 k-points, spin-polarised, light settings) on 4 vCPUs, summing to 3.7 min.", "revPBE single point (12 atoms, 128 k-points, spin-polarised, light settings): 14 s on 16 vCPUs (Intel Xeon).", "revPBE relaxation (6 atoms, 7×7×7 k-mesh, 5 steps): 10 s on 4 vCPUs (AMD EPYC).", "revPBE single point with band energies (6 atoms, 360 k-points, bands at 197 k-points): 20 s on 4 vCPUs (Intel Xeon).", "Together these used 21 vCPU-minutes."]}}